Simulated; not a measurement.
{"formula": "CeHBr2", "space_group": "P6_3/mmc", "property": "relaxed structure and formation energy", "method": {"name": "r²SCAN+rVV10", "program": "dft", "known_error": "On layered crystals in our tests, it missed measured formation enthalpies by 0.08 eV per atom and volumes by 1.9% on average. Its competing phases and elements may have used any of our builds. Put on one zero, their energies agreed within 0.13 meV per atom in nine of ten, but about one magnetic run in fifty ended in another state."}, "notes": ["A learned potential took the relaxation's first steps, and DFT finished it. No distortion of lower symmetry was looked for, except any that an order of spins or orbitals brings, so the crystal may be unstable against one.", "The hull is built from a list of measured and predicted phases of these elements, in the same method. Most of those were relaxed by a learned potential and then loosely by DFT, which in a few left the potential's cell as it was.", "The formation energy leaves out zero-point energy, which matters with so much hydrogen.", "The formation energy is relative to fcc Ce, H₂ molecules and solid Br₂.", "Our list of phases has no other structure of this formula, so none was compared.", "r²SCAN leaves the 4f electron of trivalent Ce at the Fermi level, which can make an insulator a metal. A partly filled 4f shell has several states in r²SCAN, and a calculation can end in one that is up to 0.1 eV per atom above the lowest.", "Its gap is called direct or indirect in the zone of the magnetic cell, which is 4 times as large as the crystal's primitive cell and folds its bands.", "r²SCAN+rVV10 can choose the wrong magnetic order, or give one to a crystal that really has none.", "The moment on Ce is the spin alone, without the orbital moment, which opposes the spin and is usually larger."], "caution": "Some of these results are doubtful; see the notes after them.", "structure": {"cell": {"a": 4.034, "c": 13.953}, "sites": [["Ce", "2b", 0, 0, 0.25], ["H", "2c", "1/3", "2/3", 0.25], ["Br", "4f", "1/3", "2/3", 0.6108]], "relaxed_in": "r²SCAN+rVV10", "before_relaxation": {"source": "a calculated one, made by putting other elements into a structure from the Materials Project or the Crystallography Open Database and relaxing it with the learned potential PET-OMat", "space_group": "P6_3/mmc", "cell": {"a": 4.052, "c": 15.188}, "sites": [["Ce", "2b", 0, 0, 0.25], ["H", "2c", "1/3", "2/3", 0.25], ["Br", "4f", "1/3", "2/3", 0.622]]}}, "values": {"formation_energy_eV_per_atom": -1.743, "energy_above_hull_meV_per_atom": 0, "cohesive_energy_eV_per_atom": 4.15, "band_gap_eV": 0.92, "gap_is_direct": false, "least_direct_gap_eV": 0.93, "density_g_per_cm3": 5.08, "volume_Å3_per_atom": 24.57, "magnetic_order": "antiferromagnetic", "kind_of_order_is_decided_in_this_method": false, "net_moment_μB_per_formula_unit": 0.0, "dimensions_of_bonding": 2, "is_polar": false, "nearest_neighbours_Å": {"Ce–H": 2.33, "Ce–Br": 3.03}, "neighbours": {"Ce": "3 H at 2.33 Å and 6 Br at 3.03 Å", "H": "3 Ce at 2.33 Å", "Br": "3 Ce at 3.03 Å"}, "lowest_mixture_of_other_formulas": [{"formula": "CeBr3", "space_group": "P6_3/m", "share_of_atoms": 0.5, "formation_energy_eV_per_atom": -2.185, "structure_is_from": "the Materials Project"}, {"formula": "CeH2Br", "space_group": "R-3m", "share_of_atoms": 0.5, "formation_energy_eV_per_atom": -1.206, "structure_is_by_analogy": true}], "energy_above_that_mixture_meV_per_atom": -48}, "notes_on_the_results": {"notes": ["Through its 3 H and 6 Br, Ce shares faces with 6 Ce.", "The strongest bonds, judged by their lengths, form layers, and the shortest contact between those is Br–Br at 3.87 Å.", "The magnetic order is undecided, since the states that were compared may fill their orbitals differently.", "In its magnetic order, a distortion strains the crystal by up to 0.4% and shifts atoms by up to 0.01 Å, which is averaged out in the structure that is given.", "Beside the open 4f shell of trivalent Ce, the gap in r²SCAN+rVV10 usually opens at the 4f levels, and one of this size was typically a third of HSE06's in our tests."]}, "run_times": {"relaxation_and_ground_state": ["r²SCAN+rVV10 single point, 12 runs (spin-polarised): from 38 s (8 atoms, 98 k-points, light settings) to 3.3 min (8 atoms, 400 k-points) on 4 vCPUs (Intel Xeon), summing to 19 min.", "r²SCAN+rVV10 single point, 5 runs (spin-polarised, light settings): from 15 s (16 atoms, 36 k-points) to 87 s (32 atoms, 24 k-points) on 16 vCPUs, summing to 3.5 min.", "r²SCAN+rVV10 relaxation, 6 runs (spin-polarised): from 33 s (8 atoms, 243 k-points, 2 steps) to 7.2 min (32 atoms, 36 k-points, 6 steps) on 16 vCPUs (Intel Xeon), summing to 18 min.", "r²SCAN+rVV10 single point (8 atoms, 72 k-points, light settings): 9 s on 4 vCPUs (Intel Xeon).", "r²SCAN+rVV10 single point with band energies, 2 runs (32 atoms, 108 k-points, spin-polarised): 3.5 min (bands at 9 k-points) and 8.1 min (bands at 55 k-points) on 16 vCPUs (Intel Xeon).", "Together these used 10 vCPU-hours."]}}